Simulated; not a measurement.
{"step": "CH3Cl* → CH3* + Cl*", "face": "Ir(111)", "about": "Part of a network of reactions for the thermal atomic layer deposition of Ir on itself. The slab was cut from the crystal at rev-vdW-DF2's lattice (a = 3.859 Å), and is 11.1 Å thick, with its lowest 67% of atoms held. In rev-vdW-DF2's tests of this slab with Cl, CO and an adatom, a finer k-mesh than the energies' moved an energy of adsorption by up to 0.02 eV (1.0%), a wider cell (where the site was the same) by 0.05 eV (2.3%), and more held layers by 0.06 eV (2.9%), where the percentages are of those energies' mean size.", "method": "Plane-wave PAW DFT in our DFT code. rev-vdW-DF2 made the structures and vibrations, from starts that learned potentials proposed, and r²SCAN+rVV10, optB88-vdW and RPBE are single points on those structures. optB88-vdW is close kin to rev-vdW-DF2, so their agreement shows little, and RPBE has no dispersion, so it binds large fragments too weakly. A star marks what is adsorbed. Each fragment is alone in its cell on a clean face, where a film that grows is crowded and rough. Energies are electronic, with no zero-point energy unless they say so. The slab is Ir96, with its lowest 64 atoms held, in a cell of 1.03 nm² by 30 Å, with a dipole correction. Its k-mesh is 2×2 shifted for structures and 3×3 shifted for energies, which are extrapolated from a Gaussian smearing of 0.2 eV. Each energy had a search for lower electronic states. rev-vdW-DF2's also tested for a magnet, and the other methods have spin only where it found one. Wavenumbers are with the slab held still, so by the reduced mass the stretch of a bond to one of its atoms is too low, by up to about half where that atom is much the lighter. Reactants and products are each at their lowest found, and apart, from runs that aren't among those timed here. Free molecules and solids were relaxed in rev-vdW-DF2 too, in cells and meshes of their own, and each method has one cutoff for them and the slab. Atoms count as bonded within 1.22 times the sum of their covalent radii plus 0.1 Å, and hollows of different stacking aren't told apart.", "search": "The learned potential PET-MAD began 18 scans and 40 guesses with the bonds half made, and refined the lowest, which it also tried at 24 other places. Another learned potential climbed from 32 copies of the lowest tops. DFT tried 3 of the lowest paths, and a lower one may exist. Moves between sites and conformers are taken to be faster than the step. One calculator jumped between all these structures, which is the likely cause of any warning on its trajectory's energy.", "known_errors": ["Against 15 barriers of small molecules on Ru, Rh, Ir and NiAl, derived from measurements (three are those of functionals that match molecular beams, one of them RPBE), the mean absolute error was 0.41 eV (46% of the mean size) in rev-vdW-DF2, 0.50 (55%) in r²SCAN+rVV10, 0.35 (39%) in optB88-vdW and 0.16 (18%) in RPBE. On average rev-vdW-DF2 put the 7 from the gas 0.56 eV (77%) too low, the 5 splittings on the surface 0.29 eV (31%) too low and the 3 recombinations 0.28 eV (22%) too high. In rev-vdW-DF2, 29 differences between them of over 0.2 eV (0.87 on average) were 58% off, and 86% had the right sign. So rev-vdW-DF2 missed our pass mark (0.2 eV and 25%, with differences under 50% off and 85% right in sign). RPBE met it. Trends between faces are barely tested. No measured case had a halogen, a precursor or a large ligand, or was on Mo or a silicide.", "A random 162 steps were searched again on PET-MAD alone, about three times as hard and from another seed. In rev-vdW-DF2 its top was over 0.1 eV lower (about 14% of a typical barrier) in 24, and that much higher in 11. Only 10 of the lower ones were converged saddles that lead to the products, and those were at most 0.5 eV lower.", "As a test of the program alone, VASP made r²SCAN+rVV10 single points on the same structures for 1099 steps of smaller fragments without spin. Its barriers differed from our DFT code's by a mean 0.004 eV (0.6% of their mean size), and by at most 0.03."], "outcome": "The top is a saddle that was converged on DFT's forces, with a negative curvature along its mode. DFT relaxations from its two sides gave the structures before and after it. Those could stop at 0.05 eV/Å, so either may be a shelf and no true minimum.", "top_above_the_reactants_eV": {"rev-vdW-DF2": 1.12, "r²SCAN+rVV10": 1.07, "optB88-vdW": 1.13, "RPBE": 1.27, "range": "0.20 eV, 17% of their mean size (0.06 eV without RPBE)"}, "top_above_the_free_molecule_eV": {"rev-vdW-DF2": 0.54, "r²SCAN+rVV10": 0.32, "optB88-vdW": 0.54, "RPBE": 1.4, "range": "1.08 eV, 154% of their mean size (0.22 eV without RPBE)", "signs": "agree"}, "reaction_energy_eV": {"rev-vdW-DF2": -0.98, "r²SCAN+rVV10": -1.14, "optB88-vdW": -0.93, "RPBE": -0.75, "range": "0.39 eV, 41% of their mean size (0.21 eV without RPBE)", "signs": "agree"}, "rates": {"about": "By transition-state theory, at kT/h over the highest in free energy of the top and the two sides, with no tunnelling, diffusion or count of equivalent paths. Where two fragments meet, a constant is per site, and is to be multiplied by both coverages. The adsorbate's atoms vibrate harmonically on a rigid slab, with imaginary modes and those under 50 cm⁻¹ raised to that, which understates the entropy of what is loosely bound.", "°C": [200, 300, 400], "forward": {"rev-vdW-DF2_zero_point_change_to_the_top_eV": -0.11, "rev-vdW-DF2_prefactor_over_the_top_at_300_°C_per_s": "1.0e+13", "log10_rate_constant_per_s": {"rev-vdW-DF2": [2.1, 4.1, 5.5], "r²SCAN+rVV10": [2.7, 4.5, 5.9], "optB88-vdW": [2.1, 4.0, 5.5], "RPBE": [0.5, 2.8, 4.4], "range": [2.2, 1.7, 1.5], "range_without_RPBE": [0.6, 0.5, 0.4]}}, "backward": {"rev-vdW-DF2_zero_point_change_to_the_top_eV": -0.06, "rev-vdW-DF2_prefactor_over_the_top_at_300_°C_per_s": "1.7e+13", "log10_rate_constant_per_s": {"rev-vdW-DF2": [-8.6, -4.7, -2.0], "r²SCAN+rVV10": [-9.7, -5.7, -2.8], "optB88-vdW": [-8.1, -4.3, -1.7], "RPBE": [-7.7, -4.0, -1.4], "range": [2.0, 1.7, 1.4], "range_without_RPBE": [1.6, 1.4, 1.1]}}, "from_the_gas": {"about": "Of an ideal gas that is trapped at every collision, and then either leaves or takes this step, on 15 sites a nm².", "collisions_per_site_and_s_at_10_Pa": [11000.0, 10000.0, 9500.0], "log10_chance_per_collision": {"rev-vdW-DF2": [-7.7, -6.6, -5.7], "r²SCAN+rVV10": [-5.3, -4.6, -4.1], "optB88-vdW": [-7.6, -6.5, -5.7], "RPBE": [-16.8, -14.1, -12.1], "range": [11.5, 9.5, 8.0], "range_without_RPBE": [2.4, 2.0, 1.6]}}}, "in_rev-vdW-DF2": {"apart": {"CH3Cl*": "Cl to 1 Ir", "CH3*": "C to 1 Ir", "Cl*": "Cl to 3 Ir"}, "along_the_path": {"before": {"eV_against_the_top_on_the_structures_mesh": -1.11, "parting_C1–Cl5_Å": 1.81, "bonded": "Cl to 1 Ir"}, "top": {"eV_against_the_top_on_the_structures_mesh": 0.0, "parting_C1–Cl5_Å": 2.53, "bonded": "Cl to 2 Ir"}, "after": {"eV_against_the_top_on_the_structures_mesh": -2.05, "parting_C1–Cl5_Å": 3.47, "bonded": "C to 1 Ir; Cl to 3 Ir"}}, "at_the_top": {"bonds_to_the_slab_Å": {"Cl5–Ir(s)": [2.44, 2.45]}, "own_bonds_Å": {"C1–H2": 1.09, "C1–H3": 1.09, "C1–H4": 1.09}, "bader_charge_e": -0.15, "bader_charges_e": {"C1": -0.08, "H2": 0.06, "H3": 0.08, "H4": 0.08, "Cl5": -0.29}, "work_function_eV": {"clean": 5.75, "with_it": 5.08}, "d_band_centre_of_the_bonded_atoms_when_clean_eV": -2.13, "moment_of_the_cell_μB": 0.18, "largest_move_of_a_slab_atom_Å": 0.05, "wavenumbers_cm-1": "329i 87i 76 78 135 165 224 480 522 904 1354 1364 3010 3180 3183", "structure_Å": "C1 0.00 0.00 3.06; H2 0.05 -0.64 3.94; H3 -0.96 0.45 2.82; H4 0.91 0.53 2.78; Cl5 0.01 -2.30 2.01; Ir(s) 1.41 -1.99 0.02; Ir(s) -1.39 -1.99 0.03"}}, "notes": ["In RPBE the reactant lies above the free molecule at this structure, so that method's rates here mean little.", "No barrier was sought between the gas and its adsorbed state."], "doubts": ["Some of these results are doubtful; see the notes after them."], "notes_on_the_results": {"doubts": ["The top has a second imaginary mode, of 87i cm⁻¹, so a lower structure may lie near.", "The top had the program's warning on its electronic state: unconfirmed state."]}, "run_times": ["a search for a fragment's poses with the learned potential PET-MAD (101 atoms): 249 s on 16 vCPUs (AMD EPYC).", "a search for a step's saddles with the learned potential PET-MAD (101 atoms): 3,420 s on 16 vCPUs (AMD EPYC).", "rev-vdW-DF2 search for a saddle and its ends in our DFT code, with the learned potential PET-MAD choosing the steps, 2 runs (101 atoms): 1,263 to 5,831 s each on 16 vCPUs (AMD EPYC).", "rev-vdW-DF2 relaxation of a slab in our DFT code (96 atoms): 58 s on 16 vCPUs (AMD EPYC).", "rev-vdW-DF2 single point on a slab in our DFT code, with a search for lower electronic states, 3 runs (96 to 101 atoms): 37 to 1,497 s each on 16 vCPUs (AMD EPYC).", "r²SCAN+rVV10 single point on a slab in our DFT code, with a search for lower electronic states (96 atoms): 276 s on 16 vCPUs (AMD EPYC).", "optB88-vdW single point on a slab in our DFT code, with a search for lower electronic states (96 atoms): 70 s on 16 vCPUs (AMD EPYC).", "RPBE single point on a slab in our DFT code, with a search for lower electronic states (96 atoms): 52 s on 16 vCPUs (AMD EPYC).", "searches for saddles and their ends with a learned potential, and not DFT (101 atoms): 43 s on one shared H100.", "r²SCAN+rVV10 single point on a slab in our DFT code, with a search for lower electronic states (101 atoms): 2,375 s on 32 vCPUs (AMD EPYC).", "optB88-vdW single point on a slab in our DFT code, with a search for lower electronic states (101 atoms): 578 s on 32 vCPUs (AMD EPYC).", "RPBE single point on a slab in our DFT code, with a search for lower electronic states (101 atoms): 405 s on 32 vCPUs (AMD EPYC).", "rev-vdW-DF2 force constants of an adsorbate by finite differences in our DFT code (101 atoms): 1,060 s on 16 vCPUs (AMD EPYC)."]}